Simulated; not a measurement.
{"formula": "KBiPo2", "space_group": "R-3m", "property": "Bader charges", "method": {"name": "r²SCAN+rVV10, with Bader's analysis of the density", "program": "our DFT code", "known_error": "In our tests on over 100 crystals, our DFT code's and VASP's mean charges of an element differed by 0.01 e in the median, and by about 0.3 e at most, in perchlorates, where our DFT code's match a calculation with all the electrons."}, "notes": ["A Bader charge is not an oxidation state: in a salt it's usually smaller, and in an alloy it also counts how the atoms share the space.", "Our own script averages the atoms' charges, and gives any maximum of the density on a bond between two like atoms of a non-metal or metalloid to those atoms.", "The values leave out spin–orbit coupling.", "The remaining notes are on the crystal's structure and ground state.", "Nearly all the compounds of Po from which the hull is built are copies of like elements' compounds, so a missing competing phase is likelier than usual.", "Without spin–orbit coupling, the gap in r²SCAN+rVV10 of a compound of Pb, Bi or Po can be far wider than the real one, as it is in PbTe and Bi₂Te₃.", "With spin–orbit coupling a gap in r²SCAN+rVV10 is usually too narrow, so it needn't be nearer the real one than the gap without."], "structure": {"cell": {"a": 4.631, "c": 25.157}, "sites": [["K", "3a", 0, 0, 0], ["Bi", "3b", 0, 0, 0.5], ["Po", "6c", 0, 0, 0.2387]], "relaxed_in": "r²SCAN+rVV10", "starting_structure": "a guess, made by putting other elements into another crystal's structure, with its cell estimated from like compounds, by learned potentials and a fit to DFT's volumes"}, "values": {"mean_charges_e": {"K": 0.77, "Bi": 0.71, "Po": -0.74}, "mean_basin_volumes_Å3": {"K": 23.4, "Bi": 28.8, "Po": 51.8}}, "ground_state": {"method": "r²SCAN+rVV10", "program": "our DFT code", "energy_above_hull_meV_per_atom": 0, "magnetic_order": "none"}, "notes_on_the_results": {"notes": ["The remaining notes are on the crystal's structure and ground state.", "Spin–orbit coupling takes the ground state's density of states at the Fermi level from 0.00 to 0.08 per eV per atom."]}, "run_times": {"this_property": ["Our DFT code, r²SCAN+rVV10 single point with Bader charges (4 atoms, 256 k-points): 23 s on 4 vCPUs (Intel Xeon)."]}}